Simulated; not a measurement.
{"formula": "LaSc3Zn2", "space_group": "P4/mmm", "property": "a calculation that gave no result", "of": {"calculation": "magnetocrystalline anisotropy", "settings": {"functional": "r2SCAN", "self-consistent": false}}, "method": {"name": "magnetocrystalline anisotropy, for the crystal as relaxed in r²SCAN", "program": "dft"}, "caution": "The crystal's structure or ground state is in some doubt; see the notes after the results.", "structure": {"cell": {"a": 3.386, "c": 11.725}, "sites": [["La", "1a", 0, 0, 0], ["Sc", "1d", 0.5, 0.5, 0.5], ["Sc", "2h", 0.5, 0.5, 0.221], ["Zn", "2g", 0, 0, 0.3596]], "relaxed_in": "r²SCAN", "starting_structure": "a calculated one from the Alexandria database"}, "ground_state": {"method": "r²SCAN", "program": "dft", "energy_above_hull_meV_per_atom": 46, "magnetic_order": "antiferromagnetic"}, "notes_on_the_results": {"notes": ["The anisotropy is not settled, since the spins' response to spin–orbit coupling could not be solved.", "The remaining notes are on the crystal's structure and ground state.", "Only some starts reach its moments, and DFT often gives such a metal moments that the real one lacks, so this one's may not be real."]}, "run_times": {"this_calculation": ["r²SCAN single point with force-theorem magnetic anisotropy, stopped by an error (12 atoms, 162 k-points, spin-polarised): 54 s on 16 vCPUs (AMD EPYC)."]}}